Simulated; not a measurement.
{"defect": "a dangling bond on Si, backed by two Si and one Ge", "passivant": "F", "place": "1.0 Å into the Si₀.₇₅Ge₀.₂₅ from interface 2, strained Si₀.₇₅Ge₀.₂₅(110) under nitrided SiO₂", "stack": "nitrided SiO₂ on strained Si₀.₇₅Ge₀.₂₅(110)", "series": ["one dangling bond's passivants (at H122, a dangling bond on Si, backed by two Si and one Ge) in a stack of nitrided SiO₂ on strained Si₀.₇₅Ge₀.₂₅(110), by the passivant", "F on the dangling bonds in a stack of nitrided SiO₂ on strained Si₀.₇₅Ge₀.₂₅(110)"], "model": "The clean cell has 235 atoms and is 10.9 × 11.5 Å in the plane. It repeats 19 Å of Si₀.₇₅Ge₀.₂₅ and 13 Å of amorphous SiO₂, with no vacuum. In the plane the Si₀.₇₅Ge₀.₂₅ has r²SCAN's lattice constant of Si (a = 5.444 Å). The alloy has its share of Ge in each plane, at random, but its atoms that bond to the film's anions are all Si, and so are those that bear H. Its band edges are those of a 16-atom cell, which in r²SCAN lay within 0.06 eV (about 10% of the gap) of the mean of six random 64-atom ones. The film is one small, fully bonded network of about 2.3 g/cm³, which stands in for the glass. It has five N atoms near interface 1 and three near interface 2, but its band edges and permittivity are taken as the pure oxide's. The channel's atoms with one, two and three bonds to O or N number 11, 0 and 0 at interface 1, and 10, 0 and 1 at interface 2. The cell has the bonds of a model of nitrided SiO₂ on Si(110). That is one of 48 networks that were annealed by switching bonds under a model of springs, with four H atoms on chosen sorts of site. The learned potential PET-MAD relaxed the lowest, and r²SCAN chose among eight for a low energy, a clean gap, a small field in the channel and a usual density. The cell was aged until 47 anneals and pushes with PET-MAD proposed nothing that r²SCAN put 0.01 eV lower. r²SCAN then relaxed its atoms and its period. A real interface has many local structures, and this is only one.", "method": "Plane-wave PAW DFT in our DFT code, with waves that fade out about a cutoff of 510 eV and end at 561, the one k-point (¼, ¼, ¼) and 0.01 eV of Gaussian smearing. The meta-GGA r²SCAN and the screened hybrid HSE06 each relaxed all the atoms, at a fixed lattice. The learned potential PET-MAD, which knows no charge, relaxed 10 starts of the bare defect and 40 with the passivant, and proposed their forms. Rough neutral single points, and then the relaxed states' orbitals, suggested which charges could be stable with the Fermi level between about -1.6 and 2.5 eV on HSE06's scale below. No charge past ±4 was tried, nor past ±2 in a cell that differs from the clean one only by an O atom or an added H. r²SCAN relaxed the likeliest forms, and any that were built by rule, with the charge +1, 0 or −1 when bare and 0 with the passivant. In each charge that the passivated one held, it also relaxed any new form among the lowest two that another learned potential found from those forms and 32 or more distortions. For the passivated defect that search had two rounds, whose starts and forms are counted together, repeats included. The second had more and other distortions, and handed up to twice as many forms to r²SCAN. HSE06 relaxed the lowest of them, and further starts. Each charge's lowest state was then solved again with a free spin and a search for lower electronic states. A charge counts only if it stays at the defect, and its periodic images are removed by this study's own solution of Komsa and Pasquarello's model for layered dielectrics. The single points are only of the charges that HSE06 holds. So small a cell can't show a shallow level. A layer's band edges are calculated apart, in the same functional on a k-mesh, and lined up by the potential at its inner atoms. They are the bulk material's, and lack a thin layer's confinement, though a monolayer's are those of the lone sheet. A crystal's have r²SCAN's shift from spin–orbit coupling, which nothing else has, and a glass's lie in the tails of its bands. No energy has vibrations or temperature.", "known_errors": "Against 10 measured activation energies of H₂'s reaction with dangling bonds and of the H's loss, with zero-point terms, HSE06 was 0.35 eV off on average (16% of their size). That missed our marks, but beat predicting no change between like cases. The others' mean misses were: HISS 0.36 eV (17%), r²SCAN 0.39 eV (18%). At the Si and Ge of a channel, its barriers counted from H₂ in the gas were on average 0.33 eV too low (21%), and its energies to free an H atom 0.48 eV too high (18%). Some of the measured barriers count from H₂ dissolved in the oxide, which could move that first error by 0.1 eV (6%) either way. Those are all in Si, SiGe, SiC or SiO₂, and no other material's, passivant's or step's energy was checked. r²SCAN's anharmonic X–H stretches were on average 2.6% from 12 measured ones, some of them on free surfaces. That failed our check, as it did no better between like cases than predicting no change. Against 10 measured levels of dangling bonds at Si and SiC under SiO₂, HSE06 was 0.58 eV off on average (28% of the gap). That failed our check, as it did no better between like cases than predicting no change. On Si its +1/0 levels were on average 0.31 eV too low (28%), and its 0/−1 levels 0.13 eV too high (12%). On SiC those of a C adatom over a second-layer C, which may not be the measured centre, were 2.01 eV too high (62%). Against 46 measured levels of main-group defects in bulk crystals, placed in the middle of such stacks' channels, HSE06 gave a value for 43, and was 0.13 eV off on average (7% of the gap). That missed our marks, but beat predicting no change between like cases. Against 24 measured levels of transition metals placed likewise, HSE06 was 0.18 eV off on average (13% of the gap). That passed our check. Against 9 measured levels in insulators, which are less surely assigned, HSE06 gave a value for 7, and was 0.54 eV off on average (8% of the insulator's calculated gap), mostly too low. That missed our marks, but beat predicting no change between like cases. Against 36 measured valence offsets at insulators, HSE06 was 0.73 eV off on average (36% of their size), mostly too low. That missed our marks, but beat predicting no change between like cases. HSE06's isotropic hyperfine couplings were a median of 22% from 9 measured ones. That missed our marks, but beat predicting no change between like cases. A 4×4 k-mesh moved r²SCAN's formation energies of seven defects by up to 0.03 eV (about 1%) in a stack on Si that is 12 Å wide, and a Si vacancy's by 0.18 eV (about 5%) in one of 11 Å. The search for forms had one round unless the method says two, and it can miss a lower one, above all in a glass. After one round, a harder search put some charge over 0.1 eV lower in r²SCAN in 18 of 70 random defects, by 0.55 eV on average (19% of those formation energies) and up to 1.3. After two, a third round did so in 8 of 50 others, by 0.47 eV on average (23% of those formation energies) and up to 1.0. A state with fewer than two unpaired electrons had our DFT code's light search for lower electronic states, and its standard one lowered none of 180 such states. In 139 defects, VASP's r²SCAN levels on the same structures differed by 0.02 eV on average (0.8% of the first layer's HSE06 gap). In 73 cases drawn at random, a wider search from another seed found a passivated form over 0.1 eV lower in r²SCAN for 21, by up to 3.44 eV (74% of its binding energy). In 69 cases, VASP's r²SCAN binding energy on the same structures differed by 0.03 eV on average (0.5%).", "notes": ["The stack was built round an H atom at this site, so a larger passivant may have less room than one that was there as the insulator grew.", "In each charge the search preferred forms in which the passivant stays as a cap on that atom. One with other bonds can be lower.", "The lone interstitial: In HSE06's charge +1 it brings the new bonds Si56–F236 and Si67–F236. In HSE06's charge −1 it brings the new bond Si65–F236.", "Bare: At a level outside the gap of Si₀.₇₅Ge₀.₂₅, one of the two charges would in time give its carrier to those bands. It stays at the defect here, since this thin cell's gap is wider or its own atoms hold it.", "With the passivant: No other charge was run, as no form had an orbital at the defect that could take one in that range. This cell can't show a shallow level."], "conventions": "Edges, levels and orbitals count from each functional's own valence edge of Si₀.₇₅Ge₀.₂₅, where that layer comes nearest to the bare defect, though a lone interstitial inside that layer counts from the edge at its own place. A built-in field makes that edge vary with depth, which moves any energy that changes the charge. A binding energy is what it takes to remove the passivant, and a reaction energy is negative where passivation gives energy off. An energy at an edge or at mid-gap has the Fermi level there in Si₀.₇₅Ge₀.₂₅, and each defect in its lowest held charge. Atoms keep their numbers in the clean stack, added ones follow those, and z runs across the layers. Each near atom is at its periodic image nearest the defect, so a bond may cross the cell's edge. An IAO charge is an atom's charge in our DFT code's intrinsic atomic orbitals.", "band_edges_eV": {"HSE06": {"Si₀.₇₅Ge₀.₂₅": {"valence": 0.0, "conduction": 0.9}, "amorphous SiO₂": {"valence": -3.9, "conduction": 3.57}}, "HISS": {"Si₀.₇₅Ge₀.₂₅": {"valence": 0.0, "conduction": 1.16}, "amorphous SiO₂": {"valence": -4.42, "conduction": 4.12}}, "TASK": {"Si₀.₇₅Ge₀.₂₅": {"valence": 0.0, "conduction": 0.82}, "amorphous SiO₂": {"valence": -3.69, "conduction": 4.81}}, "r²SCAN": {"Si₀.₇₅Ge₀.₂₅": {"valence": 0.0, "conduction": 0.55}, "amorphous SiO₂": {"valence": -3.31, "conduction": 3.06}}, "G₀W₀ from HSE06, in the bulk crystal, on HSE06's scale, with no like correction to the defect's levels": {"known_error": "G₀W₀'s edges aren't shown to be better than the hybrids'. It has no vertex terms or vibrations, its gap of Si is 1.41 eV, or 26% over the 1.12 measured at room temperature, and a start from r²SCAN made seven crystals' gaps 6 to 15% narrower.", "Si₀.₇₅Ge₀.₂₅": {"valence": -0.55, "conduction": 0.61}}}, "binding_energy_eV": {"against a free F atom": {"with both in charge 0": {"HSE06": 5.6, "HISS": 5.71, "r²SCAN": 5.73}, "at the valence edge": {"HSE06": 5.6, "HISS": 5.71, "r²SCAN": 5.73}, "at mid-gap": {"HSE06": 5.6, "HISS": 5.71, "r²SCAN": 5.73}, "at the conduction edge": {"HSE06": 5.35, "HISS": 5.52, "r²SCAN": 5.61}}, "against interstitial F, as found at one place 9.4 Å into the Si₀.₇₅Ge₀.₂₅": {"at the valence edge, where HSE06 gives that the charge +1": {"HSE06": 2.73, "r²SCAN": 2.87}, "at mid-gap, where HSE06 gives that the charge +1": {"HSE06": 3.18, "r²SCAN": 3.14}, "at the conduction edge, where HSE06 gives that the charge −1": {"HSE06": 2.62, "r²SCAN": 2.76}}}, "reaction_energy_at_mid-gap_eV": {"exchanging atoms with F₂ molecules": {"HSE06": -4.82, "HISS": -5.06, "r²SCAN": -4.88}, "from HF, giving off 1/2 H₂": {"HSE06": -1.92, "HISS": -2.02, "r²SCAN": -2.06}}, "effect on the gap of Si₀.₇₅Ge₀.₂₅": {"bare, it has a deep level in the gap; with the passivant, it is neutral across the gap": ["HSE06", "HISS", "r²SCAN"]}, "lowest_held_charges_as_the_Fermi_level_rises_through_that_gap": {"bare": {"HSE06": ["0", "−1"], "HISS": ["0", "−1"], "TASK": ["0", "−1"], "r²SCAN": ["0", "−1"]}, "passivated": {"HSE06": ["0"], "HISS": ["0"], "r²SCAN": ["0"]}}, "charge_transition_levels_eV": {"bare": {"+1/0": {"HSE06": -0.13, "HISS": -0.09, "TASK": -0.4, "r²SCAN": -0.29}, "0/−1": {"HSE06": 0.65, "HISS": 0.97, "TASK": 0.42, "r²SCAN": 0.43}}, "passivated": "No deep level was found."}, "agreement_of_the_functionals": {"spread_of_the_binding_energy_at_mid-gap": "0.13 eV, or 2% of HSE06's binding energy", "all_give_the_reaction_with_the_elements_one_sign": true, "all_give_one_effect_on_the_gap": true}, "bare_at_mid-gap_in_HSE06": [{"charge": "0", "net_spin_moment_mu_B": 1, "atoms": [{"atom": "Si12", "bonds_angstrom": {"Si11": 2.322, "Si10": 2.343, "Ge20": 2.379}, "bond_angles_degrees": [106.1, 109.7, 115.7], "iao_charge": -0.06, "iao_charge_in_the_clean_stack": 0.06}], "largest_move_of_a_host_atom_angstrom": {"within 5 Å": 0.05, "beyond": 0.02}, "hirshfeld_spins": {"Si12": 0.57}, "hyperfine_couplings_MHz": [{"atom": "Si12", "isotope": "Si-29", "isotropic": -271.3, "principal_values": [-406.5, -205.0, -202.3]}, {"atom": "Si22", "isotope": "Si-29", "isotropic": -32.1, "principal_values": [-42.8, -27.2, -26.4]}, {"atom": "Si21", "isotope": "Si-29", "isotropic": -27.5, "principal_values": [-37.5, -23.3, -21.6]}, {"atom": "Si10", "isotope": "Si-29", "isotropic": 3.6, "principal_values": [-7.0, 8.3, 9.5]}], "localised_orbitals": [{"eV": 1.01, "spin": "down", "filling": 0.0, "share_on_the_near_atoms": 0.73, "largest_shares": {"Si12": 0.4}}], "included_correction_for_periodic_images_eV": 0.0}], "passivated_in_HSE06": [{"charge": "0", "net_spin_moment_mu_B": 0, "atoms": [{"atom": "F236", "bonds_angstrom": {"Si12": 1.613}, "iao_charge": -0.54}, {"atom": "Si12", "bonds_angstrom": {"F236": 1.613, "Si11": 2.342, "Si10": 2.347, "Ge20": 2.4}, "bond_angles_degrees": [105.0, 108.3, 109.0, 109.3, 109.3, 115.7], "iao_charge": 0.6, "iao_charge_in_the_clean_stack": 0.06}], "new_bonds_angstrom": {"Si12–F236": 1.61}, "largest_move_of_a_host_atom_angstrom": {"within 5 Å": 0.04, "beyond": 0.02}, "included_correction_for_periodic_images_eV": 0.0, "near_atoms_angstrom": {"Si12": [0.46, -0.01, 0.66], "F236": [-0.46, 0.01, -0.66], "Si10": [1.71, -2.0, 0.66], "Si11": [1.71, 1.97, 0.77], "Ge20": [-0.95, 0.04, 2.6], "O187": [-2.45, 2.04, -0.71], "O208": [2.75, 1.88, -0.5], "O233": [2.55, -2.27, -0.74], "O173": [-0.75, 2.17, -2.9], "Si146": [-1.55, 2.95, -1.71], "O224": [-0.69, -3.73, -0.45], "Si6": [0.28, 3.84, 0.66], "Si2": [0.24, -3.8, 0.89], "O194": [-0.56, 3.81, -0.77], "N129": [-2.92, -2.42, -1.04], "Si8": [-3.46, 2.06, 0.62], "Si21": [3.05, -1.79, 2.57], "O202": [-1.99, -1.72, -3.66], "O223": [-3.8, -0.35, -2.49]}}], "run_times": ["r²SCAN relaxation in our DFT code, 5 runs (234 to 235 atoms): 61 to 222 s each on 16 vCPUs (AMD EPYC, Intel Xeon).", "search of the defect's forms with the learned potential PET-MAD, 5 runs (234 to 236 atoms): 108 to 556 s each on 16 vCPUs (AMD EPYC, Intel Xeon).", "r²SCAN single point with a search for lower states in our DFT code, 4 runs (234 to 235 atoms): 123 to 478 s each on 16 vCPUs (AMD EPYC, Intel Xeon).", "r²SCAN rough single points on the proposed forms in our DFT code, 11 runs (234 to 236 atoms): 21 to 140 s each on 16 vCPUs (AMD EPYC, AMD EPYC 9755, Intel Xeon, Intel Xeon 6975P-C).", "HSE06 relaxation in our DFT code, 4 runs (234 to 235 atoms): 242 to 527 s each on 16 vCPUs (AMD EPYC, Intel Xeon).", "HSE06 single point with a search for lower states in our DFT code, 4 runs (234 to 235 atoms): 34 to 37 s each on one H200.", "HISS single point with a search for lower states in our DFT code, 4 runs (234 to 235 atoms): 47 to 63 s each on one H200.", "TASK single point with a search for lower states in our DFT code, 4 runs (234 to 235 atoms): 108 to 447 s each on 16 vCPUs (AMD EPYC, Intel Xeon).", "r²SCAN relaxation in our DFT code, 21 runs (235 to 236 atoms): 11 to 20 s each on one H100.", "relaxations with a learned potential, and not DFT, 8 runs (235 to 236 atoms): 3 to 10 s each on one shared H100.", "r²SCAN single point with a search for lower states in our DFT code, 5 runs (235 to 236 atoms): 12 to 14 s each on one H100.", "HSE06 relaxation in our DFT code, 9 runs (235 to 236 atoms): 15 to 41 s each on one H100.", "HSE06 single point with a search for lower states in our DFT code, 4 runs (235 to 236 atoms): 34 to 39 s each on one H100.", "HISS single point with a search for lower states in our DFT code (235 atoms): 50 s on one H100."]}